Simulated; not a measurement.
{"material": "amorphous SiO₂/largely crystalline HfO₂ with an oxide layer of 75% Tl and 25% Sc", "family": "dipole layers between amorphous silica and largely crystalline hafnia", "design": {"dopant": "Sc", "codopant": "Tl", "share": 75}, "added_cations_1e14_per_cm2": {"Sc": 1.81, "Tl": 5.44}, "method": "Learned potentials made this structure. NEP89 quenched the two films, and PET-MAD relaxed them, and then, with every mass set to 25 u, melted the middle of the stack at 5000 K, held it at 3200 K for 4.5 ps, cooled it to 1400 K in 9 ps and then to 100 K, and relaxed it. r²SCAN at 500 eV (PAW, Γ point, dipole correction) then relaxed it for up to 12 steps, towards 0.12 eV/Å. Atoms tagged 0 stayed where the potentials put them, and those tagged 2 moved as one body. The undoped stacks' and crystalline oxides' values were calculated beforehand in the DFT code, with the same PAW files. A threshold shift is the vacuum step of a blank, which is the same stack with a layer of HfO₂, less this stack's.", "check_against_measurements": "This method missed its check: for six elements, differences between mean shifts were 0.32 V off, where 0.25 was allowed and predicting no change gives 0.44. That supports a large change's direction, and not its size. The other quantities are unchecked. Measured with Sc alone, in other stacks: −0.05 V for a whole film of its oxide, with fixed charge taken out (Adachi et al., ECS Transactions 11(4), 157, 2007). No measured shift was compared for Tl.", "limits": "There is no silicon channel, gate metal or fixed charge, and the layer was put at the interface by hand. The potentials have no explicit long-range electrostatics. PET-MAD's energies favour large dipoles more than r²SCAN's do, so it probably exaggerates differences between layers. The slab's free faces can set its gap. The melt's height is fixed by an assumed volume for each oxide, which the added thickness mostly repeats.", "note": "This is one small glass. Its step scatters from glass to glass by 0.6 to 1.2 V, depending on the layer, so only the mean of many is a prediction. A state's shares are as the DFT code divides it among the atoms, and another division would give other shares.", "zero_of_the_shifts": "The blank only adds HfO₂ to HfO₂, which should shift nothing, yet its vacuum step lies 0.26 ± 0.05 V from that of the stack with no layer, for an unknown cause. So the zero of these shifts is unsure by about that much, and those from the blank were mostly more negative than the measured ones.", "threshold_shift_of_all_cells_V": {"mean": -1.043, "standard_error": 0.072, "cells": 125, "mean_from_the_stack_with_no_layer": -0.776}, "r2SCAN": {"vacuum_step_hafnia_less_silica_eV": -0.776, "slab_gap_eV": 3.522, "highest_filled_state_shares": {"O": 0.57, "Si": 0.0, "Hf": 0.04, "Tl": 0.39, "Sc": 0.0}, "lowest_empty_state_shares": {"O": 0.31, "Si": 0.02, "Hf": 0.02, "Tl": 0.65, "Sc": 0.0}, "threshold_shift_V": -1.168, "largest_force_left_eV_per_angstrom": 0.095, "dopants": {"Sc": {"effective_coordination_number": 5.09, "oxygen_bond_angstrom": 2.071, "share_of_its_oxygens_on_Si": 0.09, "share_of_its_oxygens_on_Hf": 0.91}, "Tl": {"effective_coordination_number": 4.43, "oxygen_bond_angstrom": 2.742, "share_of_its_oxygens_on_Si": 0.63, "share_of_its_oxygens_on_Hf": 0.44}}, "Si_O_Si_bridges": 47, "oxygens_on_one_Si": 3, "O_O_bonds": 0}, "structure_from_the_learned_potentials": {"cell_angstrom": [10.5, 10.5, 29.0], "elements": "O O O O O Si Si O Si Si Si Si O O O O O O Si O O O Si O Si Si O Si Si O O O O O O Si O O O O Si O O O O Si Si Si O O O Si Si Si O O O O O O O Si O O O Si O O Si Si O O Hf Hf O Hf Hf O Hf O O O O O Hf O O O O Hf O O Hf Hf Hf Hf Hf O Hf O O Hf Hf O O O O O O O O Hf O O Hf O Hf O O O O O Hf O O Hf O O O O O Hf O O O O Hf O Hf O O O Hf O Tl Tl O O Tl Sc Tl Tl O O Tl O Sc O", "tags": "11100010101011010011110001001100010111001110101101010011110111000111000021212112221112111112212111112221211122222222222121111112212221112112122211111111111111", "positions_angstrom": [[7.837, 0.549, 10.031], [1.066, 8.023, 9.282], [10.47, 8.111, 12.556], [3.056, 2.138, 5.268], [9.836, 2.84, 7.561], [6.588, 8.017, 8.518], [1.08, 7.377, 13.502], [6.633, 6.939, 7.314], [2.652, 8.243, 9.22], [5.746, 5.693, 6.826], [5.62, 2.296, 11.363], [9.728, 3.36, 6.007], [9.588, 9.267, 10.294], [3.808, 1.846, 14.042], [7.892, 8.933, 8.363], [1.723, 1.49, 12.16], [4.562, 0.267, 6.436], [6.863, 2.815, 7.501], [6.189, 7.389, 11.641], [0.655, 3.729, 11.588], [6.887, 1.52, 12.07], [6.304, 7.415, 10.01], [1.737, 2.535, 6.102], [1.404, 1.349, 7.178], [3.181, 6.99, 6.681], [0.444, 6.615, 9.776], [0.522, 5.616, 8.51], [4.098, 9.515, 7.302], [9.159, 8.309, 11.588], [3.203, 10.053, 12.903], [2.936, 9.624, 8.454], [5.341, 8.984, 8.191], [10.031, 4.957, 6.132], [9.544, 1.692, 11.81], [1.696, 6.51, 6.28], [0.529, 2.128, 11.27], [3.301, 8.405, 10.67], [2.652, 7.584, 13.02], [3.284, 7.019, 8.316], [5.412, 4.876, 8.187], [3.243, 1.17, 12.71], [0.573, 1.76, 9.689], [5.49, 6.053, 12.248], [1.871, 3.975, 6.87], [5.582, 3.601, 12.286], [6.883, 3.196, 5.906], [1.613, 4.984, 12.019], [4.648, 4.776, 12.877], [3.531, 8.483, 6.179], [3.156, 4.582, 12.225], [0.426, 2.668, 5.146], [3.584, 8.651, 12.221], [5.512, 3.273, 8.301], [0.095, 1.511, 8.134], [9.535, 6.816, 10.549], [7.744, 7.507, 12.112], [1.554, 6.026, 10.807], [0.921, 5.718, 13.326], [6.562, 4.777, 5.777], [4.266, 1.433, 11.466], [8.492, 9.828, 12.387], [8.726, 10.012, 9.164], [9.449, 0.382, 8.036], [4.343, 6.039, 6.101], [8.344, 2.953, 5.298], [8.226, 0.714, 11.603], [5.732, 2.771, 9.821], [5.22, 8.532, 12.312], [0.892, 5.282, 6.972], [4.426, 1.811, 6.059], [4.299, 2.592, 7.482], [5.72, 2.302, 5.211], [7.364, 1.762, 23.424], [8.965, 10.393, 18.11], [2.111, 0.619, 23.843], [0.664, 2.73, 19.729], [3.863, 1.769, 23.424], [5.738, 4.307, 20.126], [0.444, 8.428, 19.686], [2.108, 5.872, 23.851], [0.36, 3.022, 21.845], [9.111, 8.312, 23.793], [7.574, 4.035, 17.978], [10.36, 8.971, 17.77], [3.69, 8.404, 19.549], [5.616, 0.618, 23.847], [7.648, 6.455, 18.964], [2.334, 2.992, 16.03], [2.073, 9.516, 20.273], [7.211, 2.927, 19.752], [9.032, 9.312, 20.078], [0.358, 5.548, 22.037], [3.858, 7.022, 23.421], [5.926, 5.524, 18.204], [9.111, 9.68, 22.314], [4.343, 3.028, 15.783], [9.299, 5.368, 18.63], [5.398, 1.802, 19.752], [8.06, 2.58, 16.443], [10.092, 1.213, 19.093], [9.108, 5.87, 23.854], [0.36, 1.765, 23.424], [5.612, 9.683, 22.318], [5.54, 9.528, 20.193], [5.61, 5.874, 23.85], [5.124, 7.037, 19.211], [7.132, 9.441, 18.081], [4.475, 4.006, 17.772], [7.363, 0.297, 22.026], [5.61, 3.061, 23.798], [9.112, 3.057, 23.806], [2.11, 9.686, 22.315], [2.108, 8.313, 23.787], [0.36, 8.274, 21.834], [7.361, 7.019, 23.423], [0.36, 0.3, 22.028], [9.11, 4.429, 22.332], [7.37, 3.02, 21.845], [5.607, 8.315, 23.793], [2.414, 1.886, 19.134], [3.862, 8.274, 21.835], [9.554, 3.492, 15.523], [0.834, 4.246, 16.233], [2.179, 4.192, 20.244], [4.534, 4.705, 14.463], [5.601, 0.291, 18.403], [2.089, 7.626, 18.561], [7.366, 8.269, 21.837], [3.86, 5.547, 22.038], [2.021, 5.807, 16.191], [3.864, 0.3, 22.031], [5.611, 4.435, 22.329], [2.113, 3.06, 23.798], [6.484, 2.78, 15.372], [8.803, 0.709, 16.245], [7.488, 1.507, 18.318], [0.359, 7.021, 23.42], [4.802, 1.336, 16.844], [3.832, 3.194, 19.595], [9.11, 0.614, 23.844], [9.089, 3.906, 20.17], [7.363, 5.546, 22.037], [2.108, 4.433, 22.327], [3.863, 3.022, 21.842], [10.482, 0.086, 14.453], [4.15, 7.232, 15.614], [4.056, 9.585, 18.04], [10.359, 6.578, 19.651], [2.184, 0.466, 17.08], [7.109, 8.219, 19.734], [8.413, 4.694, 11.811], [6.031, 0.188, 14.672], [6.142, 6.161, 16.426], [9.927, 5.965, 16.804], [7.923, 5.878, 14.96], [0.292, 3.859, 18.119], [0.941, 7.32, 16.822], [0.855, 8.015, 14.942]]}, "structure_after_r2SCAN": {"cell_angstrom": [10.5, 10.5, 29.0], "elements": "O O O O O Si Si O Si Si Si Si O O O O O O Si O O O Si O Si Si O Si Si O O O O O O Si O O O O Si O O O O Si Si Si O O O Si Si Si O O O O O O O Si O O O Si O O Si Si O O Hf Hf O Hf Hf O Hf O O O O O Hf O O O O Hf O O Hf Hf Hf Hf Hf O Hf O O Hf Hf O O O O O O O O Hf O O Hf O Hf O O O O O Hf O O Hf O O O O O Hf O O O O Hf O Hf O O O Hf O Tl Tl O O Tl Sc Tl Tl O O Tl O Sc O", "tags": "11100010101011010011110001001100010111001110101101010011110111000111000021212112221112111112212111112221211122222222222121111112212221112112122211111111111111", "positions_angstrom": [[7.822, 0.541, 10.016], [1.056, 8.032, 9.255], [10.466, 8.098, 12.522], [3.056, 2.138, 5.268], [9.836, 2.84, 7.561], [6.588, 8.017, 8.518], [1.056, 7.356, 13.482], [6.633, 6.939, 7.314], [2.644, 8.241, 9.213], [5.746, 5.693, 6.826], [5.594, 2.273, 11.354], [9.728, 3.36, 6.007], [9.599, 9.28, 10.288], [3.768, 1.814, 13.985], [7.892, 8.933, 8.363], [1.697, 1.474, 12.128], [4.562, 0.267, 6.436], [6.863, 2.815, 7.501], [6.175, 7.369, 11.632], [0.635, 3.726, 11.561], [6.858, 1.495, 12.057], [6.291, 7.406, 10.0], [1.737, 2.535, 6.102], [1.404, 1.349, 7.178], [3.181, 6.99, 6.681], [0.428, 6.631, 9.761], [0.522, 5.616, 8.51], [4.098, 9.515, 7.302], [9.146, 8.313, 11.573], [3.161, 10.021, 12.852], [2.936, 9.624, 8.454], [5.341, 8.984, 8.191], [10.031, 4.957, 6.132], [9.518, 1.692, 11.785], [1.696, 6.51, 6.28], [0.505, 2.126, 11.259], [3.293, 8.367, 10.658], [2.631, 7.551, 13.009], [3.284, 7.019, 8.316], [5.412, 4.876, 8.187], [3.214, 1.134, 12.658], [0.568, 1.766, 9.678], [5.473, 6.026, 12.223], [1.871, 3.975, 6.87], [5.539, 3.571, 12.279], [6.883, 3.196, 5.906], [1.59, 4.982, 11.993], [4.617, 4.757, 12.857], [3.531, 8.483, 6.179], [3.132, 4.58, 12.186], [0.426, 2.668, 5.146], [3.566, 8.613, 12.209], [5.512, 3.273, 8.301], [0.095, 1.511, 8.134], [9.51, 6.839, 10.508], [7.732, 7.502, 12.088], [1.528, 6.036, 10.792], [0.888, 5.703, 13.298], [6.562, 4.777, 5.777], [4.243, 1.399, 11.417], [8.473, 9.816, 12.364], [8.727, 10.012, 9.161], [9.449, 0.382, 8.036], [4.343, 6.039, 6.101], [8.344, 2.953, 5.298], [8.204, 0.708, 11.59], [5.724, 2.77, 9.816], [5.203, 8.506, 12.304], [0.892, 5.282, 6.972], [4.426, 1.811, 6.059], [4.299, 2.592, 7.482], [5.72, 2.302, 5.211], [7.268, 1.66, 23.33], [8.885, 10.297, 18.022], [2.015, 0.517, 23.749], [0.569, 2.642, 19.635], [3.767, 1.667, 23.33], [5.646, 4.223, 20.032], [0.358, 8.34, 19.6], [2.012, 5.77, 23.757], [0.264, 2.92, 21.751], [9.015, 8.21, 23.699], [7.483, 3.942, 17.892], [10.267, 8.882, 17.681], [3.604, 8.313, 19.466], [5.519, 0.517, 23.753], [7.567, 6.356, 18.907], [2.239, 2.905, 15.947], [1.982, 9.429, 20.178], [7.116, 2.844, 19.668], [8.937, 9.217, 19.984], [0.262, 5.446, 21.943], [3.762, 6.92, 23.327], [5.857, 5.446, 18.118], [9.015, 9.578, 22.221], [4.26, 2.969, 15.729], [9.207, 5.271, 18.539], [5.298, 1.729, 19.65], [7.983, 2.499, 16.372], [10.002, 1.123, 19.007], [9.012, 5.768, 23.76], [0.264, 1.663, 23.33], [5.516, 9.582, 22.224], [5.453, 9.445, 20.1], [5.514, 5.773, 23.757], [5.032, 6.949, 19.108], [7.045, 9.352, 17.987], [4.39, 3.946, 17.674], [7.267, 0.195, 21.932], [5.514, 2.959, 23.704], [9.016, 2.955, 23.713], [2.014, 9.584, 22.221], [2.011, 8.212, 23.693], [0.264, 8.172, 21.74], [7.265, 6.918, 23.329], [0.264, 0.199, 21.935], [9.014, 4.328, 22.238], [7.274, 2.918, 21.751], [5.511, 8.213, 23.699], [2.324, 1.817, 19.018], [3.765, 8.172, 21.741], [9.455, 3.398, 15.41], [0.736, 4.151, 16.134], [2.084, 4.104, 20.146], [4.477, 4.677, 14.44], [5.517, 0.202, 18.328], [2.015, 7.545, 18.475], [7.269, 8.167, 21.743], [3.764, 5.445, 21.944], [1.918, 5.711, 16.125], [3.768, 0.198, 21.937], [5.515, 4.333, 22.235], [2.017, 2.958, 23.705], [6.4, 2.689, 15.326], [8.704, 0.62, 16.158], [7.408, 1.413, 18.252], [0.263, 6.92, 23.327], [4.697, 1.251, 16.767], [3.736, 3.119, 19.502], [9.013, 0.512, 23.751], [9.001, 3.82, 20.079], [7.267, 5.444, 21.943], [2.012, 4.331, 22.234], [3.766, 2.92, 21.748], [10.469, 0.084, 14.43], [4.07, 7.18, 15.621], [3.983, 9.488, 17.952], [10.319, 6.479, 19.495], [2.152, 0.366, 16.972], [7.024, 8.131, 19.644], [8.373, 4.687, 11.684], [6.008, 0.1, 14.657], [6.125, 6.114, 16.355], [9.806, 5.872, 16.696], [7.883, 5.796, 14.876], [0.18, 3.747, 18.01], [0.844, 7.218, 16.778], [0.815, 7.988, 14.918]]}, "run_times": ["melt and quench of 2 cells with the learned potential PET-MAD, 64 runs (158 atoms): 2,250 to 5,019 s each on 4 vCPUs (AMD EPYC, Intel Xeon).", "r²SCAN relaxation, 125 runs (158 atoms): 89 to 966 s each on 16 vCPUs (AMD EPYC, Intel Xeon).", "HSE06 single point, 4 runs (158 atoms): 521 to 695 s each on 16 vCPUs (AMD EPYC, Intel Xeon)."]}